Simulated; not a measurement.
{"film": "amorphous Ta₂O₅", "guest": "Cs", "charge": "+1", "method": "Plane-wave PAW DFT in our DFT code, at Γ, in fixed periodic cells with one added atom of the guest. Many starts were proposed by a learned potential, and r²SCAN found every structure here, with a cutoff of 330 eV, coarse grids and a held total spin. Energies are single points at those structures, with a free spin and the program's search for lower electronic states, in r²SCAN, r²SCAN+rVV10 and PBEsol at 570 eV, and in HSE06 and DD-PBE0 at 510 eV. (The cutoffs are smooth, and the program's warnings quote their upper ends, 10% higher.) Another method may prefer another site, spin or path than r²SCAN's. DD-PBE0 is PBE0 with 1/ε∞ of exact exchange, here 0.23. A full shell with a wide gap was tested for a magnetic state only in r²SCAN. There is no spin–orbit coupling, and no thermal or zero-point term. A cell's highest filled and lowest empty Kohn–Sham levels are given where they lie at the guest, shifted for its images, which can put them outside the gap.", "cells": "The film is modelled by 6 periodic cells, with no surface, which were chosen from 8 for a low energy and a wide gap. First the learned potential PET-MAD-S 1.6 quenched them from the melt at a median rate of about 70 K/ps, with springs to keep hot anions from pairing. r²SCAN, in an earlier build of our DFT code, then aged each by keeping whichever of over 100 local disturbances lowered it, and r²SCAN+rVV10 relaxed it to zero stress. This record uses 3 of them.", "check_against_measurements": "This film and charge haven't been checked. In the method's main check, which it missed, singly charged ions' barriers in SiO₂ and As₂Se₃ were about a quarter too low. Six looser comparisons were from 56% too low to 31% too high, and four disputed or doubtful measurements were missed by factors of 2 to 9.", "known_errors": "Cells' barriers scatter by a median 21% of their mean. A missed chain leaves a barrier too high, and a missed site too low. Searched twice as hard from another seed, 11 barriers under 2.8 eV moved by a mean of 7% (37% at worst). Higher ones are usually too high: 11 moved by a mean of 12% (39% at worst), mostly downwards. The RPA, at r²SCAN's structures, differed from 113 full shells' barriers by a mean of 4%, and VASP's r²SCAN from 14 barriers by 1%. In cells four times as large, 9 barriers at charge +1 moved by a mean of 1.4%, and 3 other saddles weren't found again. Real films have rarer and deeper traps, and other defects, than a few small cells do.", "film_alone": {"atoms_in_a_cell": {"O": 75, "Ta": 30}, "density_g_per_cm3": 7.82, "r²SCAN_permittivity_at_Γ_as_a_median_of_three_cells": {"static": 22.33, "optical": 4.35}, "gap_at_Γ_eV": {"r²SCAN": 3.74, "r²SCAN+rVV10": 3.73, "PBEsol": 3.27, "HSE06": 4.81, "DD-PBE0": 5.39}}, "definitions": "A cell's barrier is the highest top on the lowest chain of hops found that takes the guest from its lowest site to a site at least 10 Å away, and counts from the lowest site. The search, in r²SCAN, pulled the guest from the low sites in many directions, ran elastic bands between some of them, converged the saddles that mattered, and relaxed to both sides of each. The other methods were run only at the first site and r²SCAN's one or two highest tops, so they can miss their own highest. It's that atom's own barrier, with no field and no other defect. The charge is the whole cell's, and the barrier has no correction for its images. The film's strain energy is that of its atoms as they stand, with the guest taken away, over the untouched film. Its lasting change compares the last site with the first, each emptied and relaxed. Two of the film's atoms count as bonded up to 0.33 Å over their covalent radii's sum, unless both are Si, Ge, B or P and they share two or more N, O or C neighbours. A bond is listed as broken or made only if their distance also changes by over 0.5 Å, and a metal's contacts with metals, Si or Ge aren't listed.", "this_charge's_mean_energy_over_the_stablest_at_mid-gap_eV": {"r²SCAN": 0.0, "HSE06": 0.0}, "methods_spread_percent_of_r²SCAN's": 12, "methods_agree_on_the_cells'_order": false, "by_cell": {"cell 1": {"search": "4 paths that a learned potential proposed, 209 pulls and 25 bands met 60 sites and 24 converged saddles, in 11,837 force calls, of which the last 4,783 gained little or nothing.", "r²SCAN": {"lowest_site": {"film's_bonds_changed": {"broken": {"Ta–O": 4}, "made": {"Ta–O": 5}}, "neighbours_Å": "O 2.79, O 2.91, O 3.00, O 3.00, O 3.05, O 3.09, O 3.14, O 3.22, O 3.25, O 3.27, O 3.32, O 3.35, O 3.35, O 3.48", "guest's_Bader_charge_e": 0.88, "cell's_moment_μB": 0, "film's_strain_energy_eV": 0.17, "atoms_within_3.6_Å_of_the_guest_xyz": "O 0.96 2.62 0.15; O 2.71 -1.03 -0.25; O -1.48 -2.15 -1.48; O -2.32 0.40 -1.87; O 1.42 -1.29 2.37; O 1.81 0.60 -2.42; O 0.05 1.48 2.77; O -0.76 2.46 -1.93; O -0.53 -2.69 1.74; O -1.66 2.63 1.02; O 2.51 1.01 1.92; O 1.35 -2.10 -2.22; O -2.75 -1.83 0.55; O -2.72 0.56 2.10; Ta -3.23 -1.01 -1.11"}, "highest_top": {"distance_from_the_lowest_site_Å": 3.2, "film's_bonds_changed_since_then": {"broken": {"Ta–O": 7}, "made": {"Ta–O": 6}}, "neighbours_Å": "O 2.63, O 2.67, O 2.79, O 2.92, O 2.96, O 3.01, O 3.15, O 3.19, O 3.25, O 3.47", "guest's_Bader_charge_e": 0.84, "cell's_moment_μB": 0, "film's_strain_energy_eV": 2.28, "atoms_within_3.6_Å_of_the_guest_xyz": "O -1.08 0.68 2.30; O 1.01 -1.19 -2.16; O -2.70 0.69 -0.13; O 2.25 0.35 1.83; O -1.72 -0.75 -2.29; O -0.64 1.68 -2.42; Ta 0.65 0.96 2.82; Ta 0.02 0.03 -3.11; O 2.67 -1.65 -0.15; O 0.83 -2.85 1.18; O -1.36 2.94 0.28; Ta 1.22 -2.89 -0.97; O 0.67 2.63 1.96; O -0.60 -3.35 -0.68"}, "hops": [{"top_eV": 1.67, "neighbours_at_the_top_Å": "O 2.75, O 2.84, O 2.92, O 2.93, O 3.04, O 3.04, O 3.10, O 3.17, O 3.25, O 3.32, O 3.38, O 3.45, O 3.47", "next_site_eV": 0.42, "neighbours_there_Å": "O 2.75, O 2.83, O 2.88, O 2.89, O 3.08, O 3.09, O 3.11, O 3.21, O 3.25, O 3.32, O 3.42, O 3.43, O 3.51", "guest_moves_Å": 0.1, "film's_largest_move_Å": 1.8}, {"top_eV": 4.12, "neighbours_at_the_top_Å": "O 2.63, O 2.67, O 2.79, O 2.92, O 2.96, O 3.01, O 3.15, O 3.19, O 3.25, O 3.47", "next_site_eV": 1.68, "neighbours_there_Å": "O 2.66, O 2.69, O 2.75, O 2.81, O 3.01, O 3.04, O 3.12, O 3.13, O 3.41, O 3.42, O 3.56", "guest_moves_Å": 5.5, "film's_largest_move_Å": 0.4}, {"top_eV": 3.93, "neighbours_at_the_top_Å": "O 2.51, O 2.70, O 2.77, O 2.80, O 2.90, O 2.96, Ta 3.05, O 3.11, O 3.36", "next_site_eV": 1.98, "neighbours_there_Å": "O 2.76, O 2.79, O 2.81, O 2.89, O 2.95, O 2.98, O 3.06, O 3.12, O 3.15, O 3.18, O 3.26", "guest_moves_Å": 4.2, "film's_largest_move_Å": 1.4}, {"top_eV": 3.06, "top_is": "a site with next to no barrier beside it", "neighbours_at_the_top_Å": "O 2.84, O 2.86, O 2.89, O 2.92, O 2.93, O 2.98, O 3.04, O 3.12, O 3.41, O 3.41", "next_site_eV": 3.06, "neighbours_there_Å": "O 2.84, O 2.86, O 2.89, O 2.92, O 2.93, O 2.98, O 3.04, O 3.12, O 3.41, O 3.41", "guest_moves_Å": 0.6, "film's_largest_move_Å": 1.7}], "film's_bonds_changed_at_the_end": {"broken": {"Ta–O": 7}, "made": {"Ta–O": 7}}, "lasting_change_in_the_film_eV": 2.04}}, "cell 2": {"search": "3 paths that a learned potential proposed, 372 pulls and 20 bands met 96 sites and 29 converged saddles, in 15,765 force calls, of which the last 4,877 gained little or nothing.", "r²SCAN": {"lowest_site": {"film's_bonds_changed": "none", "neighbours_Å": "O 2.68, O 2.68, O 2.77, O 2.82, O 2.84, O 2.93, O 3.08, O 3.09, O 3.27", "guest's_Bader_charge_e": 0.88, "cell's_moment_μB": 0, "film's_strain_energy_eV": 0.59, "atoms_within_3.6_Å_of_the_guest_xyz": "O -2.23 1.30 -0.70; O -0.10 -2.45 1.08; O 1.00 -1.00 -2.39; O 2.48 1.27 0.43; O 0.04 2.78 -0.57; O -2.39 -0.87 1.45; O 0.87 0.54 2.91; O 2.88 -0.97 -0.59; O -1.66 1.79 2.19; Ta 1.82 3.05 0.07; Ta -2.12 -2.72 0.99"}, "highest_top": {"distance_from_the_lowest_site_Å": 9.9, "film's_bonds_changed_since_then": {"broken": {"Ta–O": 3}, "made": {"Ta–O": 4}}, "neighbours_Å": "O 2.60, O 2.64, O 2.67, O 2.78, O 2.81, O 2.83, O 2.90, O 2.97, O 3.00", "guest's_Bader_charge_e": 0.82, "cell's_moment_μB": 0, "film's_strain_energy_eV": 2.86, "atoms_within_3.6_Å_of_the_guest_xyz": "O -1.91 1.25 -1.24; O 2.43 -1.00 0.31; O -0.13 -2.65 0.31; O -0.05 -1.04 2.57; O 1.49 1.09 -2.13; O 2.08 1.83 0.56; O -2.46 -0.82 1.30; O -1.25 1.57 2.19; O -0.19 2.99 -0.05; Ta 2.93 0.59 -0.86; Ta -3.11 0.06 -0.48; Ta 1.12 -2.53 1.84; Ta -0.71 2.78 -1.95; Ta -1.67 -0.09 3.08; O -2.85 -1.85 -1.15"}, "hops": [{"top_eV": 3.47, "neighbours_at_the_top_Å": "O 2.55, O 2.57, O 2.63, O 2.68, O 2.82, O 3.14, O 3.17, O 3.22", "next_site_eV": 1.11, "neighbours_there_Å": "O 2.66, O 2.74, O 2.78, O 2.81, O 2.90, O 3.16, O 3.17, O 3.46, O 3.50", "guest_moves_Å": 5.7, "film's_largest_move_Å": 1.0, "lesser_sites_passed": 2}, {"top_eV": 1.28, "neighbours_at_the_top_Å": "O 2.65, O 2.67, O 2.75, O 2.79, O 2.85, O 3.14, O 3.31, O 3.34, O 3.37, O 3.41, O 3.68", "next_site_eV": 0.59, "neighbours_there_Å": "O 2.63, O 2.64, O 2.75, O 2.75, O 2.90, O 3.01, O 3.11, O 3.16, O 3.32, O 3.34, O 3.65", "guest_moves_Å": 0.7, "film's_largest_move_Å": 1.0}, {"top_eV": 3.56, "neighbours_at_the_top_Å": "O 2.63, O 2.75, O 2.83, O 2.84, O 2.90, O 2.91, O 3.67", "next_site_eV": 3.25, "neighbours_there_Å": "O 2.64, O 2.82, O 2.90, O 2.94, O 2.97, O 2.98, O 3.00, O 3.02, O 3.04, O 3.13, O 3.14", "guest_moves_Å": 3.0, "film's_largest_move_Å": 2.1, "lesser_sites_passed": 1}, {"top_eV": 4.27, "neighbours_at_the_top_Å": "O 2.60, O 2.64, O 2.67, O 2.78, O 2.81, O 2.83, O 2.90, O 2.97, O 3.00", "next_site_eV": 3.4, "neighbours_there_Å": "O 2.63, O 2.73, O 2.76, O 2.89, O 2.89, O 2.96, O 3.02, O 3.06, O 3.09, O 3.21, Ta 3.24, O 3.38", "guest_moves_Å": 2.6, "film's_largest_move_Å": 2.0, "lesser_sites_passed": 5}], "film's_bonds_changed_at_the_end": {"broken": {"Ta–O": 3}, "made": {"Ta–O": 4}}, "lasting_change_in_the_film_eV": 0.0}}, "cell 3": {"search": "9 paths that a learned potential proposed, 375 pulls and 21 bands met 89 sites and 43 converged saddles, in 15,948 force calls, of which the last 3,690 gained little or nothing.", "r²SCAN": {"lowest_site": {"film's_bonds_changed": "none", "neighbours_Å": "O 2.71, O 2.90, O 2.93, O 2.95, O 3.02, O 3.11, O 3.19, O 3.24, O 3.24, O 3.36, O 3.47, O 3.60", "guest's_Bader_charge_e": 0.86, "cell's_moment_μB": 0, "film's_strain_energy_eV": 0.51, "atoms_within_3.6_Å_of_the_guest_xyz": "O 0.20 0.90 2.55; O -0.88 -1.97 -1.93; O -1.60 1.70 -1.77; O 2.07 -1.89 -0.92; O -1.89 2.18 0.90; O -0.96 -2.91 0.52; O 1.10 1.99 -2.25; O 2.54 -0.43 1.96; O 3.14 0.45 -0.68; O 0.42 -2.21 2.50; Ta -0.41 1.27 -3.20; O -3.26 -1.16 -0.29; Ta -0.89 2.40 2.45"}, "highest_top": {"distance_from_the_lowest_site_Å": 10.7, "film's_bonds_changed_since_then": {"broken": {"Ta–O": 2}, "made": {"Ta–O": 5}}, "neighbours_Å": "O 2.68, O 2.68, O 2.77, O 2.78, O 2.82, O 2.83, O 3.16, O 3.58, O 3.61", "guest's_Bader_charge_e": 0.84, "cell's_moment_μB": 0, "film's_strain_energy_eV": 2.36, "atoms_within_3.6_Å_of_the_guest_xyz": "O 0.28 2.27 -1.40; O 1.21 -0.41 2.36; O -1.33 -2.29 -0.82; O -0.78 -0.19 -2.66; O -1.83 -1.34 1.67; O 2.40 1.49 -0.20; O -3.13 -0.09 -0.45; Ta -0.55 -1.14 3.17; Ta -2.93 -1.82 0.20; Ta 1.54 3.08 0.31; Ta -0.27 1.75 -3.00; Ta -1.10 -2.08 -2.71; O 0.04 3.25 1.51"}, "hops": [{"top_eV": 2.65, "neighbours_at_the_top_Å": "O 2.69, O 2.69, O 2.78, O 2.79, O 3.09, O 3.15, O 3.19, O 3.20", "next_site_eV": 1.3, "neighbours_there_Å": "O 2.73, O 2.84, O 2.85, O 2.88, O 2.92, O 2.96, O 2.98, O 3.29, O 3.42", "guest_moves_Å": 4.9, "film's_largest_move_Å": 1.4, "lesser_sites_passed": 1}, {"top_eV": 2.21, "top_is": "the highest point of a pull or a band, as no saddle converged", "neighbours_at_the_top_Å": "O 2.58, O 2.76, O 2.79, O 2.89, O 2.92, O 3.19, O 3.23, O 3.32, O 3.60", "next_site_eV": 1.34, "neighbours_there_Å": "O 2.72, O 2.77, O 2.79, O 2.85, O 2.90, O 2.92, O 2.93, O 2.94, O 2.95, O 2.96", "guest_moves_Å": 0.6, "film's_largest_move_Å": 1.3, "lesser_sites_passed": 1}, {"top_eV": 2.6, "neighbours_at_the_top_Å": "O 2.44, O 2.72, O 2.82, O 2.94, Ta 2.99, O 3.16, O 3.19, O 3.22, O 3.46, O 3.48, O 3.54", "next_site_eV": 1.21, "neighbours_there_Å": "O 2.79, O 2.81, O 2.84, O 2.87, O 2.88, O 2.89, O 2.96, O 3.23, O 3.25, O 3.26, O 3.35, O 3.69", "guest_moves_Å": 5.6, "film's_largest_move_Å": 1.7, "lesser_sites_passed": 1}, {"top_eV": 2.73, "neighbours_at_the_top_Å": "O 2.68, O 2.68, O 2.77, O 2.78, O 2.82, O 2.83, O 3.16, O 3.58, O 3.61", "next_site_eV": 2.33, "neighbours_there_Å": "O 2.69, O 2.79, O 2.83, O 2.87, O 2.87, O 3.01, O 3.06, O 3.07, O 3.07, O 3.12, O 3.35", "guest_moves_Å": 3.6, "film's_largest_move_Å": 1.6, "lesser_sites_passed": 1}], "film's_bonds_changed_at_the_end": {"broken": {"Ta–O": 2}, "made": {"Ta–O": 5}}, "lasting_change_in_the_film_eV": 1.32}}}, "doubts": ["Some of these results are doubtful; see the notes after them."], "notes_on_the_results": {"doubts": ["In cell 1 the guest leaves the film damaged, so a lower way probably exists, which may be a collective one.", "In cell 2 the guest leaves the film damaged, so a lower way probably exists, which may be a collective one.", "In cell 3 the guest leaves the film damaged, so a lower way probably exists, which may be a collective one."]}, "run_times": ["further relaxations at one charge, in r²SCAN at the searches' cutoff, in our DFT code, 3 runs (106 atoms): 60 to 64 s each on one H100.", "a stretch of the search for hops, in r²SCAN at the searches' cutoff, in our DFT code, 8 runs (106 atoms): 289 to 860 s each on one H100.", "searches for saddles and their ends with a learned potential, and not DFT, 6 runs (106 atoms): 519 to 1,002 s each on one shared H100.", "saddles from proposed paths, in r²SCAN at the searches' cutoff, in our DFT code, 3 runs (106 atoms): 66 to 145 s each on one H100.", "single points in r²SCAN, with the search for lower states, in our DFT code, 12 runs (105 to 106 atoms): 121 to 1,532 s each on 8 vCPUs (AMD EPYC 9755).", "single points in r²SCAN, then r²SCAN+rVV10, then PBEsol, with the search for lower states, in our DFT code, 8 runs (106 atoms): 210 to 487 s each on 8 vCPUs (AMD EPYC 9755).", "single points in HSE06, then DD-PBE0, with the search for lower states, in our DFT code, 8 runs (106 atoms): 17 to 29 s each on one H100.", "relaxations of the film with the guest taken out, in r²SCAN at the searches' cutoff, in our DFT code, 3 runs (105 atoms): 305 to 614 s each on 4 vCPUs (AMD EPYC 9755).", "bands that could complete a lower chain, in r²SCAN at the searches' cutoff, in our DFT code, 3 runs (106 atoms): 30 to 34 s each on one H100."]}